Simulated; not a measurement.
{"formula": "LaScMg2Ag4", "space_group": "R-3m", "property": "orbital make-up of the electronic states", "method": {"name": "r²SCAN, with Löwdin's projections of the states", "program": "our DFT code", "known_error": "In our tests on 61 crystals, our DFT code and VASP agreed within 0.05 eV on a centre and 1 point on a share nine times in ten, but another choice of orbitals often changes a share by 10 to 60% of itself, and typically moves a centre by 0.1 eV, or by 0.3 for an early metal's d and 0.7 for a metal's p."}, "notes": ["Our DFT code projects the states on free atoms' orbitals, made orthogonal by Löwdin's method, and our own script averages over energy, so counts and shares are approximate.", "A shell's centre is the mean energy of the middle 80% of its filled states, over all its element's atoms, and its marks are the means around their 10% and 90% points. Its count includes its share of the bonds, so a formally empty shell has one too.", "Energies are from the Fermi level, and states are counted down to −12 eV, or −17 for La 5d and Sc 3d. A shell may have gaps between its marks, so its centre is a mean and needn't be a level. Weight in a distant band can pull a mark far out, and the centre too.", "Densities of states are of both spins, and are converged to about 5%, except beside narrow peaks and in dips. Those at the Fermi level are averaged over about 0.1 eV, so beside a steep edge they take in its tail.", "The rest of the states lies in shells that aren't named, such as most elements' outer s, or in no orbital, as between the atoms. Most metals' empty p shells aren't projected on, so their neighbours' counts and shares take in part of that weight.", "The d shells of La and Sc are wide enough to take in part of the neighbours' states, so their weight in the filled states and at the Fermi level can be too high.", "The f shell of La is empty in the free atom, so its count is mixed in from other states, and its weight in the filled states and at the Fermi level depends much on the projection."], "structure": {"cell": {"a": 4.8, "c": 25.872}, "sites": [["La", "3a", 0, 0, 0], ["Sc", "3b", 0, 0, 0.5], ["Mg", "6c", 0, 0, 0.2404], ["Ag", "6c", 0, 0, 0.1263], ["Ag", "6c", 0, 0, 0.3935]], "relaxed_in": "r²SCAN", "starting_structure": "a calculated one from the Alexandria database"}, "values": {"filled_shells": {"La 5d": {"electrons_per_atom": 2.6, "centre_eV": -1.67, "lower_mark_eV": -5.3, "upper_mark_eV": -0.2}, "La 4f": {"electrons_per_atom": 0.1, "centre_eV": -1.96, "lower_mark_eV": -5.4, "upper_mark_eV": -0.1}, "Sc 3d": {"electrons_per_atom": 2.0, "centre_eV": -1.73, "lower_mark_eV": -5.5, "upper_mark_eV": -0.1}, "Ag 4d": {"electrons_per_atom": 9.8, "centre_eV": -5.21, "lower_mark_eV": -5.7, "upper_mark_eV": -4.6}}, "states_at_the_fermi_level_per_eV_per_atom": 0.78, "mean_states_per_eV_per_atom_in_ranges_from_the_fermi_level": {"−1.5 to 0 eV": 0.47, "−0.3 to 0 eV": 0.7, "0 to 0.3 eV": 0.73, "0 to 1.5 eV": 0.51}, "shares_at_the_fermi_level_percent": {"La 5d": 28, "Sc 3d": 27, "Ag 4d": 3, "La 4f": 2, "the rest": 39}, "states_at_the_fermi_level_per_eV_per_atom_of_its_element": {"La 5d": 1.73, "La 4f": 0.12, "Sc 3d": 1.71, "Ag 4d": 0.054}}, "ground_state": {"method": "r²SCAN", "program": "our DFT code", "energy_above_hull_meV_per_atom": 25, "magnetic_order": "none"}, "notes_on_the_results": {"notes": ["Within 1.5 eV of the Fermi level the density of states, per eV and atom and averaged over about 0.1 eV, is highest (0.78) at the Fermi level. It stays above half of that from −0.72 to +0.62 eV. Within 1.5 eV of the Fermi level it is lowest (0.34) at −1.25 eV."]}, "run_times": {"this_property": ["Our DFT code, r²SCAN single point with density of states (8 atoms, 9×9×9 k-mesh, 16×16×16 k-mesh for the density of states): 49 s on 16 vCPUs (Intel Xeon)."]}}